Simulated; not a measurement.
{"formula": "Bi2TeSe2", "space_group": "R-3m", "property": "point defect", "of": {"defect": "Te vacancy"}, "method": {"name": "HSE06 supercell at one k-point, with the atoms held where r²SCAN+rVV10 left them after a search in PBEsol, and corrected for its size", "program": "VASP 6.6.1, with our DFT code for the band gap and the permittivities, and pydefect 0.10.1 for the correction", "known_error": "Seven anion vacancies' levels were 0.5 eV from measured ones on average."}, "notes": ["Charges from +2 to 0 were calculated, in a supercell of 50 atoms whose images lie 11.2 Å apart. There, at one mean-value k-point, away from Γ, VASP relaxed seven defect structures with PBEsol, and then, with r²SCAN+rVV10, the best at each charge that the defect held. A relaxation stops, often at its first step in the second functional, once it is predicted to gain under 4 meV more in the first or 8 meV in the second, and that gain is counted. One that runs out of steps may have up to 50 meV left. The size correction (after Kumagai and Oba) uses a static permittivity of 16 to 104 by axis.", "The remaining notes are on the crystal's structure and ground state.", "The ground state's two gaps alone don't show whether spin–orbit coupling has inverted the bands.", "Without spin–orbit coupling, the gap in r²SCAN+rVV10 of a compound of Pb, Bi or Po can be far wider than the real one, as it is in PbTe and Bi₂Te₃.", "With spin–orbit coupling a gap in r²SCAN+rVV10 is usually too narrow, unless the bands are inverted, so it needn't be nearer the real one than the gap without."], "caution": "Some of these results are doubtful; see the notes after them.", "structure": {"cell": {"a": 4.236, "c": 29.873}, "sites": [["Bi", "6c", 0, 0, 0.4043], ["Te", "3a", 0, 0, 0], ["Se", "6c", 0, 0, 0.2122]], "relaxed_in": "r²SCAN+rVV10", "starting_structure": "a calculated one from the Materials Project"}, "values": {"host_band_gap_eV": 1.19, "stable_charges": null, "transition_levels": [{"charges": "+2/0", "above_valence_band_eV": 0.85, "below_conduction_band_eV": 0.34}]}, "ground_state": {"method": "r²SCAN+rVV10", "program": "our DFT code", "energy_above_hull_meV_per_atom": 41, "magnetic_order": "none"}, "notes_on_the_results": {"notes": ["VASP then ran HSE06 on three of the defect's structures and on the perfect cell, with the atoms held. Those are the states that were stable in r²SCAN or might become so, and the hybrid hasn't tested any other charge. The valence-band top is the perfect cell's highest level, moved by r²SCAN's step from its k-point to the true top, and the gap of 1.2 eV is HSE06's by our DFT code. These values leave out spin–orbit coupling, which narrows the ground state's gap by 0.92 eV.", "The study in r²SCAN has these doubts. A separate search, for the crystal's doping limits, found this defect lower, with a formation energy at the valence-band top of 2.44 eV at a charge of −1, 3.04 eV at −2 and 4.47 eV at −3. So which charges are stable isn't settled, nor is any level or energy that this undercuts. With the Fermi level at the valence-band top, Se on Te's site and a distant vacancy of Se together cost 0.7 eV less, so there this vacancy may turn into such a pair. The hybrid ran only on its structures, so a level beside a charge of −1, −2 and −3 isn't settled here either.", "As the Fermi level rises through the gap, the defect's charge seems to go from +2 to 0. (+2/0) lies 0.85 eV above the valence-band top and 0.34 eV below the conduction-band bottom. It takes more than one electron at once (negative U), and there the charge +1 lies 0.14 eV higher. No negative state was found to be stable in the gap.", "Counting from the valence-band top, the study from r²SCAN+rVV10's energies, in the same gap, has (+2/0) at 0.76 eV.", "At a charge of +2, its 6 nearest Bi (at first 3.24 Å away) move about 0.1 Å outwards. At a charge of 0, its 6 nearest Bi (at first 3.24 Å away) move by up to 0.3 Å inwards.", "No run was made at a negative charge, since the search stops where PBEsol shows no level of the defect's own for more electrons, so such a state isn't ruled out.", "The remaining notes are on the crystal's structure and ground state.", "Another structure of this formula, one from the Materials Project in space group R3m, lies 40 meV per atom below the crystal."]}, "run_times": {"this_property": ["Our DFT code, r²SCAN single point, 2 runs (5 atoms): 6 s (81 k-points) and 6 s (338 k-points) on 4 vCPUs (Intel Xeon).", "Our DFT code, r²SCAN single point with band energies, 4 runs (5 atoms): from 5 s (121 k-points, bands at 4 k-points) to 8 s (81 k-points, bands at 59 k-points) on 4 vCPUs, summing to 26 s.", "Our DFT code, HSE06 single point with band energies (5 atoms, 100 k-points, bands at 7 k-points): 65 s on 16 vCPUs (AMD EPYC).", "Our DFT code, r²SCAN DFPT Γ-point phonons, permittivity and Born charges with their ground state (5 atoms, 200 k-points, 1,350-point k-mesh for the density and further k-points of its own for the field's response): 44 s on 16 vCPUs (AMD EPYC).", "pydefect, finite-size charge corrections, 8 runs: 2 to 3 s each on 4 vCPUs (AMD EPYC), summing to 17 s.", "Its runs, timed or not, include those on the perfect crystal, and the semilocal search for the defect's structures."]}}